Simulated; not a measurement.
{"formula": "Sr5Bi2Te2S6", "space_group": "P-3m1", "property": "Seebeck coefficient against doping and temperature", "of": {"carriers": "holes"}, "method": {"name": "Boltzmann equation at a constant relaxation time, on r²SCAN's bands with spin–orbit coupling and without rVV10", "program": "The DFT code and BoltzTraP2 26.3.1", "known_error": "In our tests on 18 doped crystals with gaps under 1 eV in r²SCAN, it missed 76 measured coefficients by 24 μV/K in the median, and nine in ten by under 100. Our checks add no k-points between the lines that a note describes, so a value can occasionally be off by several times what they show, above all where many bands cross near an edge, as in a supercell."}, "notes": ["The undoped values hang on the gap, and the coefficient above all on the assumption that electrons and holes have the same relaxation time. At 300 K they hold only for a perfect crystal, since a real one's defects can outnumber so few carriers.", "Each mass is that of one parabolic band with as many holes and the same conductivity or Seebeck coefficient. Those are of the holes alone, and count the undoped crystal's own among them.", "While one sign of carrier conducts, the coefficient depends on how the relaxation time changes with energy, and not on its length. The second set of values has scattering in proportion to the density of states, which in doped crystals missed measurements by more, nearly always falling short, and sometimes had the wrong sign.", "The highest power factor is sought among the dopings of 10¹⁷ to 10²¹ per cm³ that give the coefficient the carriers' own sign, and leave the Fermi level within 0.5 eV of the gap.", "Doping only moves the Fermi level in the static crystal's bands, which is crude at 10²¹ per cm³. Phonon drag and polarons are left out, and whether the crystal can be so doped or so heated isn't calculated.", "The remaining notes are on the crystal's structure and ground state.", "The ground state's two gaps alone don't show whether spin–orbit coupling has inverted the bands.", "Without spin–orbit coupling, the gap in r²SCAN+rVV10 of a compound of Pb, Bi or Po can be far wider than the real one, as it is in PbTe and Bi₂Te₃.", "With spin–orbit coupling a gap in r²SCAN+rVV10 is usually too narrow, unless the bands are inverted, so it needn't be nearer the real one than the gap without."], "caution": "Some of these results are doubtful; see the notes after them.", "structure": {"cell": {"a": 4.259, "c": 27.577}, "sites": [["Sr", "1a", 0, 0, 0], ["Sr", "2d", "1/3", "2/3", 0.1258], ["Sr", "2d", "1/3", "2/3", 0.7483], ["Bi", "2c", 0, 0, 0.3782], ["Te", "2d", "1/3", "2/3", 0.5577], ["S", "2c", 0, 0, 0.1887], ["S", "2d", "1/3", "2/3", 0.3132], ["S", "2d", "1/3", "2/3", 0.9371]], "relaxed_in": "r²SCAN+rVV10", "starting_structure": "a calculated one, made by putting other elements into a structure from the Materials Project or the Crystallography Open Database and relaxing it with the learned potential PET-OMat"}, "values": {"net_doping_per_cm3": [1e+18, 1e+19, 1e+20, 1e+21], "seebeck_coefficient_microvolt_per_K": {"300 K": [383, 189, 50, null], "600 K": [339, 266, 98, 43], "900 K": [-131, 245, 140, 66]}, "seebeck_coefficient_with_scattering_by_density_of_states_microvolt_per_K": {"300 K": [354, 158, 18, null], "600 K": [108, 222, 53, -22], "900 K": [-269, 77, 84, -17]}, "seebeck_coefficient_by_axis_microvolt_per_K": {"a": {"300 K": [383, 190, 50, null], "600 K": [339, 266, 98, 43], "900 K": [-131, 245, 140, 66]}, "c": {"300 K": [276, 69, null, null], "600 K": [317, 142, null, null], "900 K": [null, null, null, null]}}, "conductivity_over_relaxation_time_1e18_per_ohm_m_s": {"300 K": [0.044, 0.41, 2.4, null], "600 K": [0.036, 0.3, 2.1, 8.1], "900 K": [0.16, 0.26, 1.8, 8.1]}, "conductivity_over_relaxation_time_by_axis_1e18_per_ohm_m_s": {"a": {"300 K": [0.066, 0.62, 3.6, null], "600 K": [0.054, 0.45, 3.2, 12], "900 K": [0.24, 0.39, 2.8, 12]}, "c": {"300 K": [0.00013, 0.00077, null, null], "600 K": [4e-05, 0.00029, null, null], "900 K": [null, null, null, null]}}, "undoped_seebeck_coefficient_microvolt_per_K": {"300 K": -468, "600 K": -279, "900 K": -208}, "undoped_seebeck_coefficient_with_scattering_by_density_of_states_microvolt_per_K": {"300 K": -736, "600 K": -409, "900 K": -281}, "undoped_seebeck_coefficient_by_axis_microvolt_per_K": {"a": {"300 K": -468, "600 K": -279, "900 K": -208}, "c": {"300 K": 181, "600 K": null, "900 K": null}}, "undoped_conductivity_over_relaxation_time_1e18_per_ohm_m_s": {"300 K": 0.00014, "600 K": 0.028, "900 K": 0.18}, "undoped_conductivity_over_relaxation_time_by_axis_1e18_per_ohm_m_s": {"a": {"300 K": 0.00021, "600 K": 0.042, "900 K": 0.27}, "c": {"300 K": 1.8e-07, "600 K": 1.3e-05, "900 K": null}}, "undoped_carriers_of_each_sign_per_cm3": {"300 K": 750000000000000.0, "600 K": 1.8e+17, "900 K": 1.6e+18}, "fermi_level_below_the_valence_band_top_eV": {"300 K": [-0.06, 0.0, 0.13, null], "600 K": [-0.18, -0.06, 0.11, 0.5], "900 K": [-0.26, -0.13, 0.08, 0.48]}, "conductivity_mass_in_electron_masses": {"300 K": [0.64, 0.69, 1.2, null], "600 K": [0.9, 0.94, 1.3, 3.5], "900 K": [1.2, 1.2, 1.5, 3.5]}, "seebeck_mass_in_electron_masses": {"300 K": [0.42, 0.41, 0.36, null], "600 K": [0.4, 0.39, 0.38, 0.72], "900 K": [0.4, 0.4, 0.4, 0.75]}, "highest_power_factor_over_relaxation_time_1e10_W_per_m_K2_s": {"300 K": 1.5, "600 K": 2.6, "900 K": 3.7}, "doping_at_that_power_factor_per_cm3": {"300 K": 1e+19, "600 K": 3e+19, "900 K": 7e+19}, "seebeck_coefficient_at_that_power_factor_microvolt_per_K": {"300 K": 177, "600 K": 173, "900 K": 166}, "gap_of_these_bands_eV": 0.48}, "ground_state": {"method": "r²SCAN+rVV10", "program": "dft", "energy_above_hull_meV_per_atom": 9, "magnetic_order": "none"}, "notes_on_the_results": {"notes": ["The undoped crystal's own electrons and holes change the coefficient by 10 μV/K or more up to 10¹⁸ per cm³ at 600 K and up to 10¹⁹ at 900 K, and the second set's often at heavier doping and lower temperature too. Those values, of which some even have their sign reversed, hang on the gap, and on giving electrons and holes the same relaxation time. r²SCAN usually makes a gap too narrow. HSE06 gives these bands a gap of 0.61 eV.", "The bands have a gap of 0.48 eV, against a gap of 1.39 eV without spin–orbit coupling.", "The sums count the calculated bands' states within 1.2 eV of the band edges, with BoltzTraP2's limit on the Fermi function's argument (fd._FD_XMAX) set to 60. For the second set, our script finds the mean squared velocity at each energy in bins of 0.005 meV, on up to eight randomly shifted k-meshes.", "BoltzTraP2 interpolated the bands from 180 k-points that symmetry leaves distinct, and misses further points near the edges by about 2 meV. The crystal's lattice planes lie up to 27.6 Å apart, so each k-point near a band edge was put on a line of 16 across the zone, at right angles to those planes. As a check, the sums were repeated with lines of half as many, and with a Fourier series that is smoother from one line to the next, each time with other random shifts. That changes the given tables of Seebeck coefficients and conductivities by 4% or less, with a coefficient's size taken as at least 86 μV/K and at most 500. Any that it changes by over 5%, or doesn't give, is null, as is an axis's coefficient wherever its conductivity is. So is any mass or power factor that rests on one, or itself changes by over 10%, or whose best doping isn't settled.", "A Seebeck coefficient is also null where the Fermi level would lie over 0.5 eV beyond the gap, which wasn't calculated.", "The values without an axis are for grains of all orientations side by side. It can conduct under 5% as well along c as it does at best, so the coefficient there is of little use, and a few carriers of the other sign can set it."]}, "run_times": {"this_property": ["r²SCAN single point, 2 runs (15 atoms): 8 s (27 k-points) and 19 s (144 k-points) on 4 vCPUs (AMD EPYC).", "r²SCAN single point with band energies, 2 runs (15 atoms, 27 k-points): 11 s (bands at 6 k-points) and 18 s (bands at 26 k-points) on 4 vCPUs (AMD EPYC).", "r²SCAN+SOC single point with band energies (15 atoms, 27 k-points, bands at 19 k-points): 24 s on 16 vCPUs (AMD EPYC).", "r²SCAN+SOC single point with band energies, 2 runs (15 atoms, 27 k-points): 26 s (bands at 5 k-points) and 96 s (bands at 27 k-points) on 4 vCPUs (Intel Xeon 6975P-C).", "r²SCAN+SOC single point with band energies (15 atoms, 27 k-points, bands at 159 k-points): 2.9 min on 16 vCPUs (Intel Xeon).", "BoltzTraP2, band interpolation and Boltzmann transport, 3 runs (15 atoms, 6 bands): from 6 s (96 irreducible k-points) to 27 s (180 irreducible k-points) on 4 vCPUs (AMD EPYC), summing to 58 s.", "Together these used 68 vCPU-minutes."]}}